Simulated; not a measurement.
{"compound": "In(dmap)2(Me)", "formula": "C11H27InN2O2", "g_per_mol": 334.2, "ligands_with_charges_guessed_from_their_bond_lengths": {"dmap": "CN(C)CC(C)[O-], bound by 1 N and 1 O in the start", "Me": "[CH3-], bound by 1 C in the start"}, "crystal": "This packing is hypothetical. The start is the measured structure of Ga(dmap)2(Me) (at 120 K, Caroline E. Knapp et al., 2011, doi:10.1021/ic201167r; COD 4326360), with its Ga replaced by In. A real crystal of the compound, if there is one, may pack or join in another way, which would probably make it less volatile. As it's used here, it's in P-1 and is made of molecules, with 2 C11H27InN2O2 in a primitive cell.", "method": "Plane-wave PAW DFT in VASP 6.6.1, at 520 eV, without spin–orbit coupling. rev-vdW-DF2 relaxed the crystal, with its cell and in its starting symmetry unless a mode at Γ proved clearly unstable, and the free molecule. r²SCAN-D4, r²SCAN+rVV10 and, in all but the dearest crystals, PBE0-D4 are single points on those structures. The compound is taken to stay this crystal and to evaporate whole: melting, other crystal forms, the loss of a ligand and decomposition weren't calculated, so a value doesn't show that it can be sublimed. Each molecule is in a cube that keeps it over 9 Å from its images, with a dipole correction. The crystal's k-mesh is 2×2×2 for its energies, in a primitive cell of 8.0×8.2×12.1 Å. PBE0's exact exchange is cut off at 7 Å in both phases. No larger or smaller molecule was tried in the vapour. Its vibrations weren't calculated, so it has no vapour pressure, and the crystal's stability is untested.", "known_errors": ["In a check against measurements, rev-vdW-DF2 met our marks for enthalpies and temperatures, but missed our mark for changes between like compounds. They're mostly halides, carbonyls, cyclopentadienyls and β-diketonates, with no amide or alkoxide. Some vibrations, single points and gases' shapes were redone after its first scores.", "On 69 measured crystals the enthalpy's mean error was 13% in rev-vdW-DF2, 13% in r²SCAN-D4, 19% in r²SCAN+rVV10 and 11% in PBE0-D4, with biases of +8%, +3%, +17% and +3%. Part of that is the measurements', as two of one compound differ by 13% on average, in the 39 that have several. In rev-vdW-DF2 the change between 92 like pairs was off by 14 kJ/mol (81% of its mean size), with the right sign in 40 of the 53 changes of 10 kJ/mol or more.", "On 29, the kelvins at which a measured pressure is reached were off by 8%, 12%, 8% and 12%, in that order of methods, and the pressures by a mean 1.0, 1.6, 1.0 and 1.7 powers of ten. For the 16 metal-organics, hypothetical packings included, log10 of the calculated pressure over the measured one averaged +1.2, +1.9, +0.1 and +2.4, and 9 M(acac)3's entropies of sublimation were 12 to 20% too high, which r²SCAN+rVV10's high enthalpies offset.", "Hypothetical packings were off by 24% in 25 enthalpies and 15% in 6 temperatures, in rev-vdW-DF2. The worst temperature, ZrBr4's, was off by -44%.", "A second DFT program, our DFT code, repeated 44 early crystals' static energies on the same structures. It differed by a mean 1.5% in r²SCAN+rVV10, but was always lower in rev-vdW-DF2: by 4 to 7% for compounds with carbon, and by up to 18% for halides.", "In small crystals, 680 eV (six tested) or finer grids (five) moved the static energies by 0.6% at most. Another 3 Å on the least vacuum and the mesh's least repeat (eleven) moved them by up to 0.3%, or 2% in SbI3. A larger cell for the vibrations moved six crystals' entropies by up to 1.6%, and their lowest optical modes by up to 7%, but in 39 whose first cell had forces of over 0.04 eV/Å it moved the entropy by up to 6%, and in 17 of those a low mode by 10 to 58%. ", "For a random 30 early molecules of over 35 atoms, a longer search of the gas's shapes, from another seed, gained at most 0.6 kJ/mol (0.3% of the static energy). "], "spin": {"net_unpaired_electrons": "0", "about": "No other spin of the crystal's own molecule was calculated."}, "sublimation": [{"change": "In(dmap)2(Me), crystal → In(dmap)2(Me), gas", "static_energy_kJ_per_mol": {"rev-vdW-DF2": 107.9, "r²SCAN-D4": 99.0, "r²SCAN+rVV10": 113.0, "PBE0-D4": 94.8, "range": "18.2 kJ/mol, 18% of their mean size"}, "enthalpy_at_298_K_kJ_per_mol_guessed_as_2RT_less": {"rev-vdW-DF2": 102.9, "r²SCAN-D4": 94.0, "r²SCAN+rVV10": 108.1, "PBE0-D4": 89.9, "range": "18.2 kJ/mol, 18% of their mean size"}}], "parts_of_the_first_static_energy_kJ_per_mol": {"parting_the_rigid_molecules_in_rev-vdW-DF2": 111.2, "their_relaxing_in_the_gas_in_rev-vdW-DF2": -3.3, "the_D4_term_of_r²SCAN-D4": 60.9, "the_D4_term_of_PBE0-D4": 98.1}, "in_rev-vdW-DF2": {"mean_bonds_Å": {"relaxed_crystal": {"In–O": 2.102, "In–C": 2.163, "In–N": 2.4}, "gas": {"In–O": 2.093, "In–C": 2.172, "In–N": 2.432}}, "crystal": {"density_g_per_cm3": 1.474, "short_contacts_between_molecules_Å": {"O···H": 2.24, "C···H": 2.82, "H···H": 2.31, "In···C": 4.28}, "space_group": "P-1", "hall_symbol": "-P 1", "cell_Å_and_degrees": [7.991, 8.159, 12.087, 99.34, 94.181, 102.881], "fractional_sites": "In 0.0072 0.9980 0.2494; O 0.9827 0.1620 0.3974; O 0.8708 0.0763 0.1202; N 0.7272 0.8624 0.2942; N 0.2184 0.2344 0.2113; C 0.7733 0.3008 0.4786; C 0.8160 0.3392 0.0787; C 0.8209 0.1310 0.4392; C 0.9497 0.2327 0.0902; C 0.7402 0.7429 0.3717; C 0.6096 0.7758 0.1917; C 0.3171 0.1821 0.1192; C 0.3350 0.3252 0.3132; C 0.6768 0.0161 0.3499; C 0.1011 0.3383 0.1775; C 0.1488 0.7999 0.2411; H 0.8760 0.3852 0.5415; H 0.6507 0.2826 0.5171; H 0.7605 0.3661 0.4063; H 0.7067 0.2666 0.0160; H 0.8716 0.4616 0.0525; H 0.7651 0.3666 0.1605; H 0.8272 0.0654 0.5131; H 0.0010 0.2080 0.0071; H 0.6135 0.6974 0.4024; H 0.8369 0.8027 0.4452; H 0.7785 0.6311 0.3264; H 0.6589 0.6694 0.1486; H 0.6059 0.8677 0.1348; H 0.4776 0.7235 0.2122; H 0.3997 0.2963 0.0947; H 0.2306 0.1056 0.0445; H 0.4018 0.1042 0.1481; H 0.4221 0.4428 0.2968; H 0.4148 0.2414 0.3396; H 0.2576 0.3584 0.3813; H 0.6535 0.0888 0.2831; H 0.5553 0.9792 0.3891; H 0.1739 0.4493 0.1445; H 0.0482 0.3866 0.2549; H 0.2681 0.8480 0.2996; H 0.1817 0.7658 0.1552; H 0.0717 0.6861 0.2667"}, "gas": {"In(dmap)2(Me)": {"search": "The learned potential OrbMol-v2 relaxed 16 shaken starts, with any groups turned, and no other isomer tried. DFT relaxed the shape that it has in the crystal's start, and the potential's lowest. They ended within 0.3 kJ/mol.", "ligand_atoms_at_bonding_distance": "In has 1 C and 2 N and 2 O", "dipole_D": 1.08, "structure_Å": "In -0.370 -0.601 0.057; O 0.897 0.196 1.520; O -0.359 0.697 -1.584; N -1.787 1.075 1.103; N 1.679 -1.241 -1.087; C 1.554 2.277 2.528; C 1.091 2.054 -2.938; C 0.420 1.286 2.264; C 0.754 0.649 -2.440; C -2.535 0.525 2.242; C -2.698 1.719 0.145; C 1.435 -2.308 -2.066; C 2.747 -1.628 -0.152; C -0.730 2.011 1.542; C 1.986 0.048 -1.740; C -1.456 -2.476 0.200; H 2.376 1.766 3.050; H 1.219 3.125 3.149; H 1.942 2.667 1.573; H 0.216 2.486 -3.444; H 1.936 2.044 -3.648; H 1.351 2.703 -2.085; H 0.043 0.941 3.258; H 0.524 0.025 -3.338; H -1.859 -0.020 2.914; H -3.301 -0.172 1.873; H -3.035 1.331 2.816; H -3.216 2.583 0.607; H -3.455 0.992 -0.184; H -2.120 2.044 -0.730; H 2.332 -2.489 -2.692; H 0.597 -2.037 -2.722; H 1.179 -3.237 -1.537; H 2.843 -0.852 0.617; H 3.710 -1.768 -0.683; H 2.476 -2.576 0.337; H -0.326 2.481 0.629; H -1.165 2.803 2.189; H 2.825 -0.076 -2.458; H 2.303 0.740 -0.941; H -0.819 -3.237 0.671; H -1.744 -2.821 -0.803; H -2.363 -2.354 0.807"}}}, "run_times": ["r²SCAN single point on a molecule, to choose its spin, in VASP (43 atoms): 95 s on 16 vCPUs (AMD EPYC).", "rev-vdW-DF2 relaxation of a crystal and its cell in VASP (86 atoms): 794 s on 16 vCPUs (AMD EPYC).", "single points on a crystal, up to r²SCAN+rVV10, in VASP (86 atoms): 395 s on 16 vCPUs (AMD EPYC).", "single points on a crystal, up to PBE0, in VASP (86 atoms): 2,437 s on 16 vCPUs (AMD EPYC).", "rev-vdW-DF2 single point on a molecule in its crystal's shape, in VASP (43 atoms): 99 s on 16 vCPUs (AMD EPYC).", "a search of a molecule's shapes, with the learned potential OrbMol-v2 (43 atoms): 65 s on 8 vCPUs (AMD EPYC).", "rev-vdW-DF2 relaxation of a molecule in VASP, 2 runs (43 atoms): 404 to 556 s each on 16 vCPUs (AMD EPYC, Intel Xeon).", "single points on a molecule, up to r²SCAN+rVV10, in VASP (43 atoms): 401 s on 16 vCPUs (AMD EPYC).", "single points on a molecule, up to PBE0, in VASP (43 atoms): 406 s on 16 vCPUs (AMD EPYC)."]}